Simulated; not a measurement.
{"formula": "Bi2O2Te", "space_group": "I4/mmm", "property": "electric field gradients and quadrupole couplings", "method": {"name": "r²SCAN", "program": "dft", "known_error": "In our tests on 74 crystals, 83 quadrupole couplings of various elements lay typically 10% from the measured ones, and within 25% four times in five, though small ones can be far off."}, "notes": ["The gradients are for atoms at rest. Vzz is the tensor's principal value of largest size. A coupling is the size of eQVzz/h, for the isotope's tabulated quadrupole moment Q (Stone, IAEA, INDC(NDS)-0833, 2021, and for Bi arXiv:2503.19488). The gradients are calculated with harder PAW data than usual, which can change the gradients at elements other than Bi by about a tenth.", "Spin–orbit coupling is left out, which can move the gradients at and beside Bi and Te. In our tests it moved some heavy elements' by next to nothing, and Bi's in Bi₂Se₃ by over half.", "The remaining notes are on the crystal's structure and ground state.", "Without spin–orbit coupling, the gap in r²SCAN of a compound of Pb, Bi or Po can be far wider than the real one, as it is in PbTe and Bi₂Te₃.", "With spin–orbit coupling a gap in r²SCAN is usually too narrow, so it needn't be nearer the real one than the gap without."], "structure": {"cell": {"a": 3.989, "c": 12.79}, "sites": [["Bi", "4e", 0, 0, 0.3458], ["O", "4d", 0, 0.5, 0.25], ["Te", "2a", 0, 0, 0]], "relaxed_in": "r²SCAN", "starting_structure": "a calculated one from the Materials Project"}, "values": {"sites": {"Bi": {"Vzz_1e21_V_per_m2": -11.4, "asymmetry": 0.0, "Vzz_axis": "along c", "isotope": "209Bi", "quadrupole_coupling_size_MHz": 116, "highest_NQR_line_MHz": 19.4}, "O": {"Vzz_1e21_V_per_m2": -0.93, "asymmetry": 0.0, "isotope": "17O", "quadrupole_coupling_size_MHz": 0.573, "highest_NQR_line_MHz": 0.172}, "Te": {"Vzz_1e21_V_per_m2": 3.29, "asymmetry": 0.0}}}, "ground_state": {"method": "r²SCAN", "program": "dft", "energy_above_hull_meV_per_atom": 0, "magnetic_order": "none"}, "notes_on_the_results": {"notes": ["By Löwdin's projections, Bi's p orbital along the axis of Vzz holds 0.66 electrons, and the two across it 0.61 each on average. These counts move charge from anions to cations, so they compare only between sites with like neighbours, and to about 0.03 electron. So small an imbalance says little about the gradient."]}, "run_times": {"this_property": ["r²SCAN single point with electric field gradients (5 atoms, 400 k-points, 800 eV cutoff): 18 s on 4 vCPUs (Intel Xeon).", "r²SCAN single point (5 atoms, 400 k-points): 6 s on 4 vCPUs (AMD EPYC).", "Together these used 96 vCPU-seconds."]}}